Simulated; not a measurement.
{"reaction": "V(NtBu)(OEt)3 → V(NtBu)(OEt)2 + OEt", "what": "Loss of OEt from (tert-butylimido)triethoxovanadium as a radical, in the gas", "ligands": {"NtBu": "tert-butylimido", "OEt": "ethoxo"}, "about": "Each species is calculated as one uncharged molecule in vacuum, in its lowest form found, whatever its form in a real solid, liquid or vapour. Molecules are chosen to fill series, and some have never been made.", "series": ["Loss of OEt from M(NtBu)(OEt)3 as a radical, in the gas", "Loss of X from V(NtBu)X3 as a radical, in the gas"], "method": {"program": "The DFT code, in Gaussian basis sets, with all electrons and scalar relativity (X2C).", "structures": "Shapes, conformers and spins were searched with the learned potential OrbMol-v2. The lowest few of each spin were then relaxed in PBE0-D3(BJ), which also gave the harmonic vibrations. That used x2c-TZVPPall on C and H, and the energies' basis on other atoms.", "energies": "Single points on those structures, each with a search for lower electronic states, in x2c-TZVPPall (quadruple zeta from K on) with added diffuse functions, and with no counterpoise correction. Open shells are unrestricted, and so is a singlet where that lowers it. Each species has the spin that is lowest in ωB97M-V, which is the main method. ωB97M(2) is a double hybrid. Its second-order term can fail badly for a partly filled d shell, above all in the first row.", "CCSD(T)": "On restricted Hartree–Fock orbitals, in x2c-TZVPPall, plus MP2's change on going to x2c-QZVPPall with added diffuse functions. Hf to Hg instead have cc-pwCVTZ-PP and cc-pwCVQZ-PP, with core potentials. The valence is correlated, with any shells just under it, and the rest is frozen. It isn't extrapolated to a complete basis.", "thermal_terms": "An ideal gas at 1 bar, of rigid rotors with PBE0-D3(BJ)'s unscaled harmonic vibrations. The entropy of modes under about 100 cm⁻¹ is damped by Grimme's formula. Only one conformer counts, so entropies and free energies of floppy molecules are rough. All the methods share these terms, and the spin–orbit shift.", "charges_and_bond_orders": "Intrinsic charges and spin populations come from the DFT code's own form of intrinsic atomic orbitals, and bond orders are Wiberg–Mayer indices in similar orbitals.", "spin_orbit_coupling": "Only degenerate radicals' first-order lowering is counted, from their PBE0 orbitals, or for a free atom from the DFT code's built-in PBE atom."}, "check_against_measurements": "This reaction counts as unchecked, as the check had too few cases like it. On 30 measured transition metals' bond enthalpies (nearly all to F, Cl or methyl, and none of them to Zr or Hf), ωB97M-V is off by a mean of 18 kJ/mol (4.8%), and passes the marks that were set beforehand.", "check_of_the_search": "Of 139 random reactions that were searched again, with 2.5 times the effort and other random starts, 0 of 263 species and 2 of 32 saddles came out over 4 kJ/mol lower. The largest fall in a barrier was 41 kJ/mol (13%). The reaction enthalpies moved by a mean of 0.1 kJ/mol (0.04%). That leaves out 1 whose repeat hadn't ended.", "doubts": ["Some of these results are doubtful; see the notes after them."], "products_less_reactants": {"enthalpy_at_298_K_kJ_per_mol": {"ωB97M-V": 332.4, "PBE0-D3(BJ)": 334.4, "r²SCAN-D4": 364.7, "ωB97M(2)": 385.6, "CCSD(T)": 375.6}, "agreement": "The 5 values agree on its sign. They span 53 kJ/mol, or 16% of ωB97M-V's.", "its_parts_kJ_per_mol": {"ωB97M-V electronic energy": 348.1, "spin–orbit shift": 0.0, "PBE0-D3(BJ) zero-point energy": -19.4, "heating to 298 K": 3.7}, "PBE0-D3(BJ)_entropy_at_298_K_J_per_mol_K": 231, "ωB97M-V_Gibbs_energy_at_1_bar_kJ_per_mol": {"298 K": 264, "500 K": 216, "700 K": 169}, "D3(BJ)_dispersion's_part_of_PBE0's_value_kJ_per_mol": 22.7}, "the_broken_bond_in_PBE0-D3(BJ)": {"ligand": "OEt", "distances_Å": {"V–O": 1.767}, "bond_order": 0.91, "relaxed_force_constant_N_per_m": 377, "ligand's_intrinsic_charge_e": -0.36, "ligand's_Bader_charge_e": -0.53, "electronic_energy_to_part_the_unrelaxed_fragments_kJ_per_mol": 390, "their_relaxation_afterwards_kJ_per_mol": {"the rest": -34, "the ligand": -5}}, "ceilings_on_the_rate": {"method": "A rough ceiling, as no path was searched: the equilibrium constant, times the rate at which the two products would rejoin if every collision of hard spheres 5 Å across did so, and at most kT/h. A barrier to rejoining, a change of spin or the need to line up makes the real rate lower, perhaps by powers of ten. It's the forward rate alone, in the high-pressure limit, so a small molecule at a reactor's pressure can be far slower, and a surface far faster. The rates aren't checked against measurements, and an error of 10 kJ/mol changes one 8-fold at 300 °C. The methods share their entropies, whose error can be tenfold too, and isn't in the spread.", "200 °C": {"log10_of_the_rate_per_s": {"ωB97M-V": -14.7, "PBE0-D3(BJ)": -15.0, "r²SCAN-D4": -18.3, "ωB97M(2)": -20.6, "CCSD(T)": -19.5}, "spread_across_methods_in_powers_of_ten": 5.9, "in_ωB97M-V": {"set_by": "the products' parting", "ΔH_kJ_per_mol": 332, "log10_of_the_prefactor_of_exp(−ΔH/RT)_per_s": 21.9}}, "300 °C": {"log10_of_the_rate_per_s": {"ωB97M-V": -8.3, "PBE0-D3(BJ)": -8.5, "r²SCAN-D4": -11.3, "ωB97M(2)": -13.2, "CCSD(T)": -12.3}, "spread_across_methods_in_powers_of_ten": 4.8, "in_ωB97M-V": {"set_by": "the products' parting", "ΔH_kJ_per_mol": 331, "log10_of_the_prefactor_of_exp(−ΔH/RT)_per_s": 21.8}}, "400 °C": {"log10_of_the_rate_per_s": {"ωB97M-V": -3.9, "PBE0-D3(BJ)": -4.0, "r²SCAN-D4": -6.4, "ωB97M(2)": -8.0, "CCSD(T)": -7.2}, "spread_across_methods_in_powers_of_ten": 4.1, "in_ωB97M-V": {"set_by": "the products' parting", "ΔH_kJ_per_mol": 330, "log10_of_the_prefactor_of_exp(−ΔH/RT)_per_s": 21.8}}}, "species": [{"species": "V(NtBu)(OEt)3", "name": "(tert-butylimido)triethoxovanadium", "formula": "C10H24NO3V", "spin": "singlet", "starts_relaxed": {"by the learned potential": 48, "by DFT, until clearly higher": 2}, "in_PBE0-D3(BJ)": {"bonds_to_the_centre": [{"ligand": "NtBu", "count": 1, "distances_Å": {"V–N": 1.614}, "bond_order": 2.07, "relaxed_force_constant_N_per_m": 755, "ligand's_intrinsic_charge_e": -0.31}, {"ligand": "OEt", "count": 3, "distances_Å": {"V–O": 1.767}, "bond_order": 0.91, "relaxed_force_constant_N_per_m": 377, "ligand's_intrinsic_charge_e": -0.36}], "angles_degrees": {"N–V–O": [109], "O–V–O": [110]}, "centre's_charge_e": {"intrinsic": 1.38, "Bader": 2.19}, "dipole_moment_D": 3.31, "highest_filled_level_eV": -7.4, "orbital_gap_eV": 6.46, "zero_point_energy_kJ_per_mol": 890.1, "entropy_at_298_K_J_per_mol_K": 611, "strongest_harmonic_infrared_bands_[cm⁻¹,km/mol]": [[666, 317], [1153, 845], [1337, 207], [3015, 191], [3049, 191]], "atoms_Å": "V 0.000 0.000 0.000; C -0.465 2.973 2.358; C -0.402 2.902 0.833; C -1.709 3.414 0.230; C 0.774 3.732 0.318; N -0.212 1.538 0.442; H -0.588 4.008 2.684; H -1.307 2.390 2.734; H 0.452 2.578 2.798; H -1.669 3.374 -0.860; H -1.886 4.448 0.533; H -2.549 2.805 0.567; H 1.711 3.378 0.750; H 0.846 3.660 -0.768; H 0.642 4.782 0.588; C -2.685 -0.472 2.324; C -1.233 -0.848 2.521; O -0.577 -1.047 1.301; H -3.184 -0.347 3.288; H -2.762 0.466 1.770; H -3.207 -1.246 1.760; H -1.160 -1.781 3.091; H -0.715 -0.073 3.099; C -0.820 1.384 -3.206; C -1.687 0.490 -2.348; O -0.923 -0.296 -1.477; H -0.113 0.789 -3.786; H -0.251 2.076 -2.580; H -1.434 1.967 -3.897; H -2.267 -0.190 -2.981; H -2.403 1.091 -1.775; C 3.270 0.644 1.320; C 2.888 0.485 -0.135; O 1.722 -0.274 -0.286; H 4.197 1.214 1.414; H 3.414 -0.332 1.787; H 2.483 1.170 1.864; H 2.755 1.467 -0.603; H 3.688 -0.029 -0.680"}}, {"species": "V(NtBu)(OEt)2", "name": "(tert-butylimido)diethoxovanadium", "formula": "C8H19NO2V", "spin": "doublet", "⟨S²⟩_in_ωB97M-V": 0.775, "starts_relaxed": {"by the learned potential": 48, "by DFT, until clearly higher": 2}, "in_PBE0-D3(BJ)": {"bonds_to_the_centre": [{"ligand": "NtBu", "count": 1, "distances_Å": {"V–N": 1.633}, "bond_order": 2.02, "relaxed_force_constant_N_per_m": 692, "ligand's_intrinsic_charge_e": -0.41}, {"ligand": "OEt", "count": 2, "distances_Å": {"V–O": 1.77}, "bond_order": 0.9, "relaxed_force_constant_N_per_m": 378, "ligand's_intrinsic_charge_e": -0.41}], "angles_degrees": {"N–V–O": [116, 119], "O–V–O": [125]}, "centre's_charge_e": {"intrinsic": 1.22, "Bader": 1.88}, "centre's_intrinsic_spin_population": 1.25, "dipole_moment_D": 1.08, "highest_filled_level_eV": -6.33, "orbital_gap_eV": 5.04, "zero_point_energy_kJ_per_mol": 701.5, "entropy_at_298_K_J_per_mol_K": 562, "strongest_harmonic_infrared_bands_[cm⁻¹,km/mol]": [[1168, 168], [1178, 478], [1188, 220], [1322, 204], [3015, 166]], "atoms_Å": "V 0.000 0.000 0.000; C 0.219 -2.433 -2.940; C 0.431 -2.667 -1.445; C 1.845 -3.185 -1.190; C -0.597 -3.669 -0.920; N 0.259 -1.422 -0.760; H 0.338 -3.368 -3.493; H 0.943 -1.710 -3.319; H -0.783 -2.045 -3.126; H 1.997 -4.144 -1.692; H 2.012 -3.323 -0.121; H 2.584 -2.476 -1.565; H -0.464 -3.820 0.153; H -0.488 -4.633 -1.422; H -1.609 -3.301 -1.092; C -3.605 -0.521 -0.267; C -2.806 -0.435 1.014; O -1.567 0.180 0.802; H -3.065 -1.112 -1.011; H -3.779 0.474 -0.679; H -4.572 -0.994 -0.084; H -3.355 0.146 1.763; H -2.649 -1.438 1.426; C 3.167 0.658 -1.430; C 2.416 1.737 -0.684; O 1.209 1.284 -0.147; H 2.565 0.272 -2.254; H 4.100 1.055 -1.836; H 3.404 -0.174 -0.765; H 3.029 2.128 0.136; H 2.201 2.580 -1.351"}}, {"species": "OEt", "name": "ethoxyl radical", "formula": "C2H5O", "smiles": "CC[O]", "spin": "doublet", "⟨S²⟩_in_ωB97M-V": 0.754}], "notes_on_the_results": {"doubts": ["ωB97M-V's reaction energy is 43 kJ/mol below CCSD(T)'s 391 (both electronic), so the main value is unsure."]}, "run_times": ["search over shapes, conformers and spins, with the learned potential OrbMol-v2, 3 runs (8 to 39 atoms): 22 to 696 s each on 4 vCPUs (AMD EPYC).", "PBE0-D3(BJ) relaxations and vibrations, in the DFT code, 2 runs (31 to 39 atoms): 605 to 931 s each on 16 vCPUs (AMD EPYC).", "single points in four functionals, with PBE0's charges and bond orders, in the DFT code, 2 runs (31 to 39 atoms): 350 to 384 s each on 16 vCPUs (Intel Xeon).", "PBE0-D3(BJ) relaxations and vibrations, in the DFT code (8 atoms): 45 s on 4 vCPUs (AMD EPYC).", "single points in four functionals, with PBE0's charges and bond orders, in the DFT code (8 atoms): 31 s on 4 vCPUs (AMD EPYC).", "CCSD(T) in a triple-zeta basis, and MP2 in a quadruple-zeta one, in the DFT code, 2 runs (31 to 39 atoms): 132 to 259 s each on one H200.", "CCSD(T) in a triple-zeta basis, and MP2 in a quadruple-zeta one, in the DFT code (8 atoms): 27 s on 8 vCPUs (AMD EPYC).", "PBE0-D3(BJ) single points of the two unrelaxed fragments, in the DFT code (31 atoms): 38 s on 16 vCPUs (AMD EPYC)."]}